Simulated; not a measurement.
{"series": "on bare Pt(111): CoCp(CO)₂ loses one CO after another, the first as it arrives from the gas", "what_changes": "the number of ligands already lost", "about": "These values are gathered from the members' own records, and the series may have further members that aren't given here. A pair of members is compared in the methods that have both. The methods disagree on it if two put it in opposite orders, each by more than any stated margin, and it's otherwise too close to tell if one is within that margin. Signs are counted likewise. A percentage is null where the mean size is within the margin. Agreement between methods doesn't show that they're right.", "quantities": [{"quantity": "the barrier from the lowest earlier minimum on the surface to the saddle, in eV", "methods_and_checks": [{"for": ["0"], "about": "Plane-wave PAW DFT on slabs in the DFT code, with no zero-point terms. A learned potential proposed the structures, r²SCAN+rVV10 converged them, and any other method is a single point on those. This sort of step missed our check against measurements. Against 10 barriers from the gas to the dissociation of H₂, CH₄ and NH₃ on elemental metals, derived from experiments, r²SCAN+rVV10 was off by 0.34 eV on average (55% of their mean size), and too low in 9. Of 24 differences over 0.3 eV between those cases, r²SCAN+rVV10 had the right sign in 24, and was off by 0.26 eV (35%) on average. Most of the references are for a rigid face, where ours relaxes. That of H₂ on Ru is on the way in from the gas, where ours is a later saddle. No precursor was checked. RPBE has no dispersion term, so can put a state that dispersion binds, as it does a large adsorbed molecule, far too high. The methods' agreement is therefore also counted without it."}, {"for": ["1"], "about": "Plane-wave PAW DFT on slabs in the DFT code, with no zero-point terms. A learned potential proposed the structures, r²SCAN+rVV10 converged them, and any other method is a single point on those. This sort of step hasn't been checked against measurements. Where 17 of our saddles' energies from the gas were set against experiments, mostly for small molecules on silicon and metals, r²SCAN+rVV10 was off by 0.38 eV on average (70% of their mean size), and too low in 16. On the same structures the error was 0.30 eV (55%) in rev-vdW-DF2, 0.28 eV (51%) in RPBE. RPBE has no dispersion term, so can put a state that dispersion binds, as it does a large adsorbed molecule, far too high. The methods' agreement is therefore also counted without it."}], "members": [{"member": "0", "note": "Its own record lists a doubt.", "r²SCAN+rVV10": 0.27, "rev-vdW-DF2": 0.36, "RPBE": 0.36}, {"member": "1", "note": "Its own record lists a doubt.", "r²SCAN+rVV10": 0.27, "rev-vdW-DF2": 0.35, "RPBE": 0.32}], "agreement": {"margin": 0.03, "all methods but RPBE": {"on_each_member's_sign": {"agree": 2, "disagree": 0}, "on_each_pair's_order": {"agree": 0, "disagree": 0, "too_close_to_tell": 1}}, "all methods": {"on_each_member's_sign": {"agree": 2, "disagree": 0}, "on_each_pair's_order": {"agree": 0, "disagree": 0, "too_close_to_tell": 1}}, "rev-vdW-DF2 against r²SCAN+rVV10": {"on_each_member's_sign": {"agree": 2, "disagree": 0}, "on_each_pair's_order": {"agree": 0, "disagree": 0, "too_close_to_tell": 1}, "mean_difference": 0.085, "mean_absolute_difference_as_percent_of_the_mean_size": 31.5, "mean_absolute_difference_in_changes_between_members_as_percent_of_their_mean_size": null}, "RPBE against r²SCAN+rVV10": {"on_each_member's_sign": {"agree": 2, "disagree": 0}, "on_each_pair's_order": {"agree": 0, "disagree": 0, "too_close_to_tell": 1}, "mean_difference": 0.07, "mean_absolute_difference_as_percent_of_the_mean_size": 25.9, "mean_absolute_difference_in_changes_between_members_as_percent_of_their_mean_size": null}}}, {"quantity": "the largest rise on the whole way from the reactants to the products, any desorption included, in eV", "methods_and_checks": [{"for": ["0"], "about": "Plane-wave PAW DFT on slabs in the DFT code, with no zero-point terms. A learned potential proposed the structures, r²SCAN+rVV10 converged them, and any other method is a single point on those. This sort of step missed our check against measurements. Against 10 barriers from the gas to the dissociation of H₂, CH₄ and NH₃ on elemental metals, derived from experiments, r²SCAN+rVV10 was off by 0.34 eV on average (55% of their mean size), and too low in 9. Of 24 differences over 0.3 eV between those cases, r²SCAN+rVV10 had the right sign in 24, and was off by 0.26 eV (35%) on average. Most of the references are for a rigid face, where ours relaxes. That of H₂ on Ru is on the way in from the gas, where ours is a later saddle. No precursor was checked. RPBE has no dispersion term, so can put a state that dispersion binds, as it does a large adsorbed molecule, far too high. The methods' agreement is therefore also counted without it."}, {"for": ["1"], "about": "Plane-wave PAW DFT on slabs in the DFT code, with no zero-point terms. A learned potential proposed the structures, r²SCAN+rVV10 converged them, and any other method is a single point on those. This sort of step hasn't been checked against measurements. Where 17 of our saddles' energies from the gas were set against experiments, mostly for small molecules on silicon and metals, r²SCAN+rVV10 was off by 0.38 eV on average (70% of their mean size), and too low in 16. On the same structures the error was 0.30 eV (55%) in rev-vdW-DF2, 0.28 eV (51%) in RPBE. RPBE has no dispersion term, so can put a state that dispersion binds, as it does a large adsorbed molecule, far too high. The methods' agreement is therefore also counted without it."}], "members": [{"member": "0", "note": "Its own record lists a doubt.", "r²SCAN+rVV10": 0.27, "rev-vdW-DF2": 0.36, "RPBE": 0.36}, {"member": "1", "note": "Its own record lists a doubt.", "r²SCAN+rVV10": 0.27, "rev-vdW-DF2": 0.35, "RPBE": 0.32}], "agreement": {"margin": 0.03, "all methods but RPBE": {"on_each_member's_sign": {"agree": 2, "disagree": 0}, "on_each_pair's_order": {"agree": 0, "disagree": 0, "too_close_to_tell": 1}}, "all methods": {"on_each_member's_sign": {"agree": 2, "disagree": 0}, "on_each_pair's_order": {"agree": 0, "disagree": 0, "too_close_to_tell": 1}}, "rev-vdW-DF2 against r²SCAN+rVV10": {"on_each_member's_sign": {"agree": 2, "disagree": 0}, "on_each_pair's_order": {"agree": 0, "disagree": 0, "too_close_to_tell": 1}, "mean_difference": 0.085, "mean_absolute_difference_as_percent_of_the_mean_size": 31.5, "mean_absolute_difference_in_changes_between_members_as_percent_of_their_mean_size": null}, "RPBE against r²SCAN+rVV10": {"on_each_member's_sign": {"agree": 2, "disagree": 0}, "on_each_pair's_order": {"agree": 0, "disagree": 0, "too_close_to_tell": 1}, "mean_difference": 0.07, "mean_absolute_difference_as_percent_of_the_mean_size": 25.9, "mean_absolute_difference_in_changes_between_members_as_percent_of_their_mean_size": null}}}, {"quantity": "the reaction energy, in eV", "methods_and_checks": [{"for": ["0"], "about": "Plane-wave PAW DFT on slabs in the DFT code, with no zero-point terms. A learned potential proposed the structures, r²SCAN+rVV10 converged them, and any other method is a single point on those. This sort of step missed our check against measurements. Against 10 barriers from the gas to the dissociation of H₂, CH₄ and NH₃ on elemental metals, derived from experiments, r²SCAN+rVV10 was off by 0.34 eV on average (55% of their mean size), and too low in 9. Of 24 differences over 0.3 eV between those cases, r²SCAN+rVV10 had the right sign in 24, and was off by 0.26 eV (35%) on average. Most of the references are for a rigid face, where ours relaxes. That of H₂ on Ru is on the way in from the gas, where ours is a later saddle. No precursor was checked. RPBE has no dispersion term, so can put a state that dispersion binds, as it does a large adsorbed molecule, far too high. The methods' agreement is therefore also counted without it."}, {"for": ["1"], "about": "Plane-wave PAW DFT on slabs in the DFT code, with no zero-point terms. A learned potential proposed the structures, r²SCAN+rVV10 converged them, and any other method is a single point on those. This sort of step hasn't been checked against measurements. Where 17 of our saddles' energies from the gas were set against experiments, mostly for small molecules on silicon and metals, r²SCAN+rVV10 was off by 0.38 eV on average (70% of their mean size), and too low in 16. On the same structures the error was 0.30 eV (55%) in rev-vdW-DF2, 0.28 eV (51%) in RPBE. RPBE has no dispersion term, so can put a state that dispersion binds, as it does a large adsorbed molecule, far too high. The methods' agreement is therefore also counted without it."}], "members": [{"member": "0", "note": "Its own record lists a doubt.", "r²SCAN+rVV10": -3.44, "rev-vdW-DF2": -2.86, "RPBE": -1.09}, {"member": "1", "note": "Its own record lists a doubt.", "r²SCAN+rVV10": -0.32, "rev-vdW-DF2": -0.25, "RPBE": -0.3}], "agreement": {"margin": 0.03, "all methods but RPBE": {"on_each_member's_sign": {"agree": 2, "disagree": 0}, "on_each_pair's_order": {"agree": 1, "disagree": 0}}, "all methods": {"on_each_member's_sign": {"agree": 2, "disagree": 0}, "on_each_pair's_order": {"agree": 1, "disagree": 0}}, "rev-vdW-DF2 against r²SCAN+rVV10": {"on_each_member's_sign": {"agree": 2, "disagree": 0}, "on_each_pair's_order": {"agree": 1, "disagree": 0}, "mean_difference": 0.325, "mean_absolute_difference_as_percent_of_the_mean_size": 17.3, "mean_absolute_difference_in_changes_between_members_as_percent_of_their_mean_size": 16.3}, "RPBE against r²SCAN+rVV10": {"on_each_member's_sign": {"agree": 2, "disagree": 0}, "on_each_pair's_order": {"agree": 1, "disagree": 0}, "mean_difference": 1.18, "mean_absolute_difference_as_percent_of_the_mean_size": 63.0, "mean_absolute_difference_in_changes_between_members_as_percent_of_their_mean_size": 74.7}}}]}